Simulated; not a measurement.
{"formula": "Hf3NbC4", "space_group": "R-3m", "property": "Bader charges", "method": {"name": "r²SCAN, with Bader's analysis of the density", "program": "our DFT code", "known_error": "In our tests on over 100 crystals, our DFT code's and VASP's mean charges of an element differed by 0.01 e in the median, and by about 0.3 e at most, in perchlorates, where our DFT code's match a calculation with all the electrons."}, "notes": ["Sites are numbered by element in the order of the structure's list, and are given only where an element's atoms differ by 0.05 e or more.", "A Bader charge is not an oxidation state: in a salt it's usually smaller, and in an alloy it also counts how the atoms share the space.", "Our own script averages the atoms' charges, and gives any maximum of the density on a bond between two like atoms of a non-metal or metalloid to those atoms.", "Electrons between the atoms, as in an electride, count as an atom's unless the density has a maximum there.", "The values leave out spin–orbit coupling."], "structure": {"cell": {"a": 3.251, "c": 31.869}, "sites": [["Hf", "3a", 0, 0, 0], ["Hf", "6c", 0, 0, 0.2491], ["Nb", "3b", 0, 0, 0.5], ["C", "6c", 0, 0, 0.1267], ["C", "6c", 0, 0, 0.3756]], "relaxed_in": "r²SCAN", "starting_structure": "a calculated one, made by putting other elements into a structure from the Materials Project or the Crystallography Open Database and relaxing it with the learned potential PET-OMat"}, "values": {"mean_charges_e": {"Hf": 2.06, "Nb": 1.88, "C": -2.01}, "charges_of_unlike_sites_e": {"C1": -1.94, "C2": -2.09}, "mean_basin_volumes_Å3": {"Hf": 11.0, "Nb": 11.2, "C": 13.3}}, "ground_state": {"method": "r²SCAN", "program": "our DFT code", "energy_above_hull_meV_per_atom": 5, "magnetic_order": "none"}, "run_times": {"this_property": ["Our DFT code, r²SCAN single point with Bader charges (8 atoms, 1,024 k-points): 21 s on 4 vCPUs (AMD EPYC)."]}}